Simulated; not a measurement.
{"material": "amorphous SiO₂/largely crystalline HfO₂ with an oxide layer of 75% In and 25% Ca", "family": "dipole layers between amorphous silica and largely crystalline hafnia", "design": {"dopant": "Ca", "codopant": "In", "share": 75}, "added_cations_1e14_per_cm2": {"Ca": 1.81, "In": 5.44}, "method": "Learned potentials made this structure. NEP89 quenched the two films, and PET-MAD relaxed them, and then, with every mass set to 25 u, melted the middle of the stack at 5000 K, held it at 3200 K for 4.5 ps, cooled it to 1400 K in 9 ps and then to 100 K, and relaxed it. r²SCAN at 500 eV (PAW, Γ point, dipole correction) then relaxed it for up to 12 steps, towards 0.12 eV/Å. Atoms tagged 0 stayed where the potentials put them, and those tagged 2 moved as one body. The undoped stacks' and crystalline oxides' values were calculated beforehand in the DFT code, with the same PAW files. A threshold shift is the vacuum step of a blank, which is the same stack with a layer of HfO₂, less this stack's.", "check_against_measurements": "This method missed its check: for six elements, differences between mean shifts were 0.32 V off, where 0.25 was allowed and predicting no change gives 0.44. That supports a large change's direction, and not its size. The other quantities are unchecked. No measured shift was compared for Ca. No measured shift was compared for In.", "limits": "There is no silicon channel, gate metal or fixed charge, and the layer was put at the interface by hand. The potentials have no explicit long-range electrostatics. PET-MAD's energies favour large dipoles more than r²SCAN's do, so it probably exaggerates differences between layers. The slab's free faces can set its gap. The melt's height is fixed by an assumed volume for each oxide, which the added thickness mostly repeats.", "note": "This is one small glass. Its step scatters from glass to glass by 0.6 to 1.2 V, depending on the layer, so only the mean of many is a prediction. A state's shares are as the DFT code divides it among the atoms, and another division would give other shares.", "zero_of_the_shifts": "The blank only adds HfO₂ to HfO₂, which should shift nothing, yet its vacuum step lies 0.26 ± 0.05 V from that of the stack with no layer, for an unknown cause. So the zero of these shifts is unsure by about that much, and those from the blank were mostly more negative than the measured ones.", "threshold_shift_of_all_cells_V": {"mean": -0.485, "standard_error": 0.079, "cells": 127, "mean_from_the_stack_with_no_layer": -0.219}, "r2SCAN": {"vacuum_step_hafnia_less_silica_eV": -1.54, "slab_gap_eV": 2.84, "highest_filled_state_shares": {"Si": 0.04, "O": 0.94, "Hf": 0.01, "Ca": 0.01, "In": 0.0}, "lowest_empty_state_shares": {"Si": 0.04, "O": 0.54, "Hf": 0.03, "Ca": 0.01, "In": 0.39}, "threshold_shift_V": 0.919, "largest_force_left_eV_per_angstrom": 0.098, "dopants": {"Ca": {"effective_coordination_number": 4.34, "oxygen_bond_angstrom": 2.311, "share_of_its_oxygens_on_Si": 0.89, "share_of_its_oxygens_on_Hf": 0.11}, "In": {"effective_coordination_number": 4.37, "oxygen_bond_angstrom": 2.101, "share_of_its_oxygens_on_Si": 0.6, "share_of_its_oxygens_on_Hf": 0.45}}, "Si_O_Si_bridges": 40, "oxygens_on_one_Si": 16, "O_O_bonds": 0}, "structure_from_the_learned_potentials": {"cell_angstrom": [10.5, 10.5, 29.0], "elements": "Si O O Si Si O O O O Si O O O Si O Si O Si O O O O Si O Si Si Si Si O O Si O O O Si Si Si Si O O O O Si O O O Si O O O O O O O O Si O O O O O O O O O Si O Si O Si O Si O O O Hf O O Hf O Hf Hf Hf O O Hf Hf O Hf O O O Hf O Hf O O O O O Hf Hf O O Hf O Hf O O O O O O Hf Hf O O Hf O O O O O Hf O Hf O O O Hf O Hf O O O Hf Hf O O Hf O O O O O O O Ca O O O O In In O In Ca O In In O In O", "tags": "0111101011101010110111000111001100110100100001010011111111011110001000012122112121212112222112111121222122111121111221221211222222122112121121211111111111111111111", "positions_angstrom": [[6.169, 8.598, 8.666], [1.633, 10.378, 11.095], [9.686, 3.194, 9.753], [0.048, 10.025, 10.984], [7.939, 6.366, 11.962], [3.147, 6.063, 6.906], [5.616, 2.152, 15.901], [7.966, 6.501, 6.163], [5.385, 8.092, 10.077], [9.56, 9.832, 14.086], [1.926, 0.662, 16.412], [3.481, 0.656, 8.326], [5.147, 9.781, 15.964], [1.668, 5.991, 7.596], [5.138, 9.276, 12.46], [1.436, 3.488, 6.297], [5.08, 3.705, 10.693], [4.032, 2.519, 13.242], [7.749, 8.847, 8.857], [3.386, 1.161, 13.88], [5.126, 1.113, 10.346], [1.466, 7.222, 11.708], [9.06, 3.06, 6.643], [9.16, 4.525, 7.287], [2.323, 1.757, 8.514], [9.526, 4.134, 11.05], [3.458, 3.702, 10.71], [1.54, 6.078, 10.562], [2.502, 4.258, 5.284], [5.231, 5.897, 5.506], [8.962, 7.98, 9.532], [8.13, 4.995, 11.119], [0.892, 1.212, 9.035], [1.892, 6.64, 9.076], [5.187, 7.784, 11.684], [5.694, 3.6, 15.222], [6.396, 6.218, 6.65], [2.387, 7.286, 13.055], [6.425, 4.864, 7.587], [9.197, 1.808, 7.676], [5.667, 4.876, 16.23], [5.918, 7.503, 7.506], [6.14, 3.351, 7.01], [2.119, 2.193, 6.961], [5.834, 2.175, 8.08], [2.887, 2.952, 9.424], [3.899, 4.96, 5.934], [3.877, 7.063, 12.346], [10.445, 3.09, 5.703], [4.702, 3.563, 6.261], [7.468, 2.33, 11.091], [3.014, 2.878, 12.053], [0.185, 5.261, 10.73], [7.97, 10.278, 13.952], [2.834, 5.148, 10.857], [5.922, 2.344, 11.106], [5.489, 2.038, 12.689], [9.499, 0.654, 10.371], [7.493, 2.953, 6.128], [9.806, 3.448, 12.477], [8.49, 7.539, 11.006], [10.309, 8.815, 9.883], [4.294, 3.691, 14.308], [9.209, 6.753, 8.494], [0.376, 6.528, 6.676], [5.028, 0.92, 8.745], [10.069, 9.726, 12.538], [9.854, 1.72, 9.159], [5.696, 10.062, 8.245], [9.309, 6.097, 7.046], [1.32, 4.409, 7.657], [0.517, 1.467, 16.033], [7.426, 10.228, 21.898], [7.467, 8.892, 18.099], [2.172, 2.493, 23.664], [5.676, 3.864, 22.188], [3.906, 6.182, 17.877], [10.212, 0.643, 14.839], [3.928, 6.448, 23.291], [2.214, 8.837, 19.952], [2.176, 3.863, 22.191], [5.788, 10.168, 18.45], [9.175, 9.114, 22.191], [5.669, 3.591, 19.992], [5.678, 5.302, 23.715], [7.422, 2.297, 19.579], [0.459, 7.57, 19.528], [7.424, 7.702, 21.707], [0.428, 6.449, 23.291], [0.423, 7.701, 21.707], [9.176, 7.744, 23.664], [7.314, 6.172, 17.949], [2.313, 9.9, 18.107], [5.677, 0.053, 23.714], [2.193, 4.909, 18.447], [7.071, 3.856, 14.4], [7.465, 3.677, 18.076], [9.137, 3.605, 20.021], [2.173, 7.743, 23.666], [0.784, 6.399, 17.757], [2.175, 9.113, 22.192], [7.427, 6.449, 23.29], [3.92, 7.701, 21.708], [1.978, 1.084, 19.387], [0.426, 1.2, 23.289], [0.426, 10.227, 21.901], [0.335, 2.331, 19.532], [1.737, 6.327, 14.235], [10.236, 1.271, 17.512], [9.314, 5.499, 16.114], [0.422, 2.451, 21.705], [2.192, 6.287, 19.894], [0.744, 2.942, 15.533], [9.112, 4.954, 18.077], [7.448, 7.463, 19.548], [9.176, 0.052, 23.714], [3.919, 2.451, 21.705], [5.694, 4.866, 18.307], [0.427, 4.978, 21.901], [2.176, 0.052, 23.715], [2.158, 3.566, 20.065], [5.673, 2.494, 23.66], [9.279, 6.36, 19.551], [3.963, 7.412, 19.665], [2.178, 5.301, 23.716], [3.926, 1.2, 23.289], [9.173, 2.494, 23.66], [3.926, 4.978, 21.901], [5.673, 7.744, 23.662], [9.176, 3.865, 22.189], [5.659, 6.308, 19.817], [7.426, 1.201, 23.287], [3.925, 10.227, 21.901], [7.41, 0.882, 18.061], [4.034, 0.767, 18.006], [5.675, 9.115, 22.19], [3.854, 2.193, 19.561], [7.421, 2.453, 21.704], [3.838, 3.634, 18.132], [9.084, 10.21, 18.432], [9.177, 5.303, 23.714], [9.183, 8.838, 20.045], [7.427, 4.98, 21.899], [5.764, 8.856, 20.076], [2.448, 8.739, 13.742], [8.605, 6.25, 13.425], [5.987, 7.365, 15.122], [8.103, 2.128, 13.177], [6.383, 6.835, 12.208], [2.384, 8.427, 16.533], [9.74, 8.544, 15.027], [5.644, 1.095, 19.874], [7.478, 5.868, 15.167], [3.075, 10.16, 12.445], [4.162, 8.796, 18.205], [3.94, 1.015, 15.899], [0.076, 4.597, 14.225], [9.212, 1.06, 19.885], [4.299, 7.708, 16.298], [0.711, 7.423, 15.862], [0.438, 3.866, 18.183], [6.279, 9.252, 14.298], [0.348, 9.112, 18.106]]}, "structure_after_r2SCAN": {"cell_angstrom": [10.5, 10.5, 29.0], "elements": "Si O O Si Si O O O O Si O O O Si O Si O Si O O O O Si O Si Si Si Si O O Si O O O Si Si Si Si O O O O Si O O O Si O O O O O O O O Si O O O O O O O O O Si O Si O Si O Si O O O Hf O O Hf O Hf Hf Hf O O Hf Hf O Hf O O O Hf O Hf O O O O O Hf Hf O O Hf O Hf O O O O O O Hf Hf O O Hf O O O O O Hf O Hf O O O Hf O Hf O O O Hf Hf O O Hf O O O O O O O Ca O O O O In In O In Ca O In In O In O", "tags": "0111101011101010110111000111001100110100100001010011111111011110001000012122112121212112222112111121222122111121111221221211222222122112121121211111111111111111111", "positions_angstrom": [[6.169, 8.598, 8.666], [1.762, 10.379, 10.992], [9.789, 3.226, 9.703], [0.171, 10.035, 10.904], [8.069, 6.38, 11.906], [3.147, 6.063, 6.906], [5.907, 2.17, 15.693], [7.966, 6.501, 6.163], [5.419, 8.078, 10.064], [9.788, 9.859, 13.997], [2.232, 0.684, 16.261], [3.481, 0.656, 8.326], [5.464, 9.804, 15.856], [1.668, 5.991, 7.596], [5.31, 9.273, 12.428], [1.436, 3.488, 6.297], [5.129, 3.736, 10.558], [4.156, 2.574, 13.171], [7.749, 8.847, 8.857], [3.572, 1.174, 13.759], [5.114, 1.122, 10.348], [1.588, 7.287, 11.662], [9.06, 3.06, 6.643], [9.16, 4.525, 7.287], [2.323, 1.757, 8.514], [9.61, 4.142, 11.009], [3.51, 3.741, 10.65], [1.612, 6.105, 10.565], [2.502, 4.258, 5.284], [5.231, 5.897, 5.506], [9.006, 8.02, 9.488], [8.222, 5.009, 11.06], [0.892, 1.212, 9.035], [1.892, 6.64, 9.076], [5.314, 7.778, 11.672], [5.908, 3.636, 15.052], [6.396, 6.218, 6.65], [2.519, 7.346, 12.996], [6.425, 4.864, 7.587], [9.197, 1.808, 7.676], [5.924, 4.896, 16.078], [5.918, 7.503, 7.506], [6.14, 3.351, 7.01], [2.119, 2.193, 6.961], [5.834, 2.175, 8.08], [2.876, 2.967, 9.412], [3.899, 4.96, 5.934], [4.01, 7.069, 12.34], [10.445, 3.09, 5.703], [4.702, 3.563, 6.261], [7.519, 2.349, 10.883], [3.107, 2.948, 12.021], [0.276, 5.281, 10.801], [8.211, 10.357, 13.872], [2.923, 5.196, 10.831], [5.978, 2.393, 10.984], [5.622, 2.16, 12.592], [9.552, 0.671, 10.405], [7.493, 2.953, 6.128], [9.875, 3.412, 12.411], [8.603, 7.577, 10.977], [10.364, 8.867, 9.772], [4.432, 3.724, 14.261], [9.209, 6.753, 8.494], [0.376, 6.528, 6.676], [5.028, 0.92, 8.745], [10.256, 9.669, 12.456], [9.854, 1.72, 9.159], [5.696, 10.062, 8.245], [9.309, 6.097, 7.046], [1.32, 4.409, 7.657], [0.832, 1.486, 15.859], [7.747, 10.233, 21.695], [7.79, 8.904, 17.889], [2.493, 2.498, 23.461], [5.998, 3.869, 21.985], [4.205, 6.204, 17.698], [10.52, 0.639, 14.703], [4.249, 6.453, 23.088], [2.518, 8.846, 19.759], [2.497, 3.868, 21.988], [6.105, 10.178, 18.238], [9.496, 9.12, 21.988], [5.98, 3.598, 19.8], [6.0, 5.308, 23.512], [7.738, 2.295, 19.379], [0.762, 7.582, 19.342], [7.746, 7.708, 21.504], [0.749, 6.454, 23.088], [0.744, 7.706, 21.504], [9.497, 7.749, 23.461], [7.627, 6.187, 17.748], [2.622, 9.912, 17.929], [5.999, 0.058, 23.511], [2.505, 4.926, 18.26], [7.241, 3.926, 14.182], [7.77, 3.689, 17.892], [9.455, 3.618, 19.815], [2.494, 7.748, 23.463], [1.073, 6.413, 17.588], [2.496, 9.118, 21.989], [7.749, 6.454, 23.087], [4.242, 7.706, 21.505], [2.292, 1.101, 19.211], [0.747, 1.205, 23.086], [0.747, 10.232, 21.698], [0.656, 2.338, 19.333], [1.912, 6.369, 14.164], [10.545, 1.306, 17.331], [9.598, 5.457, 15.953], [0.743, 2.456, 21.502], [2.5, 6.296, 19.712], [1.084, 2.949, 15.338], [9.427, 4.95, 17.919], [7.761, 7.485, 19.344], [9.497, 0.058, 23.511], [4.24, 2.456, 21.502], [6.004, 4.876, 18.139], [0.749, 4.984, 21.698], [2.498, 0.057, 23.512], [2.479, 3.584, 19.867], [5.994, 2.499, 23.457], [9.584, 6.377, 19.368], [4.271, 7.422, 19.474], [2.5, 5.306, 23.513], [4.248, 1.205, 23.086], [9.494, 2.499, 23.457], [4.247, 4.983, 21.698], [5.995, 7.749, 23.46], [9.497, 3.87, 21.986], [5.971, 6.322, 19.625], [7.748, 1.206, 23.084], [4.246, 10.232, 21.698], [7.726, 0.9, 17.859], [4.342, 0.79, 17.833], [5.996, 9.12, 21.987], [4.171, 2.208, 19.368], [7.743, 2.458, 21.501], [4.153, 3.646, 17.941], [9.398, 10.23, 18.225], [9.498, 5.308, 23.511], [9.496, 8.856, 19.842], [7.748, 4.985, 21.696], [6.089, 8.869, 19.87], [2.564, 8.817, 13.64], [8.806, 6.286, 13.329], [6.285, 7.391, 15.012], [8.165, 2.119, 13.0], [6.513, 6.824, 12.168], [2.674, 8.438, 16.38], [9.894, 8.583, 14.979], [5.967, 1.106, 19.67], [7.739, 5.864, 15.078], [3.246, 10.193, 12.314], [4.463, 8.818, 18.035], [4.247, 1.019, 15.736], [0.298, 4.582, 14.085], [9.53, 1.07, 19.687], [4.574, 7.717, 16.126], [0.938, 7.505, 15.748], [0.759, 3.88, 17.994], [6.565, 9.255, 14.184], [0.655, 9.124, 17.906]]}, "run_times": ["melt and quench of 2 cells with the learned potential PET-MAD, 64 runs (163 atoms): 2,152 to 5,158 s each on 4 vCPUs (AMD EPYC, Intel Xeon).", "r²SCAN relaxation, 127 runs (163 atoms): 127 to 1,056 s each on 16 vCPUs (AMD EPYC, Intel Xeon).", "HSE06 single point, 4 runs (163 atoms): 449 to 488 s each on 16 vCPUs (AMD EPYC)."]}